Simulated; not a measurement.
{"formula": "K2NaNbSe4", "space_group": "I-42m", "property": "relaxed structure and formation energy", "method": {"name": "r²SCAN+rVV10", "program": "dft"}, "notes": ["A learned potential took the relaxation's first steps, and DFT finished it. No distortion of lower symmetry was looked for, except any that an order of spins or orbitals brings, so the crystal may be unstable against one.", "The hull is built from a list of measured and predicted phases of these elements, in the same method. Most of those were relaxed by a learned potential and then loosely by DFT, which in a few left the potential's cell as it was.", "In our tests the cohesive energies of 22 transition metals missed by 0.4 eV per atom on average, and a compound carries its elements' errors in proportion.", "The formation energy is relative to bcc K, bcc Na, bcc Nb and trigonal Se.", "Our list of phases has no other structure of this formula, so none was compared.", "The gap in r²SCAN+rVV10 is typically 20 to 30% too narrow, by our tests."], "structure": {"cell": {"a": 7.996, "c": 7.262}, "sites": [["K", "4c", 0, 0.5, 0], ["Na", "2a", 0, 0, 0], ["Nb", "2b", 0, 0, 0.5], ["Se", "8i", 0.1721, 0.1721, 0.3029]], "relaxed_in": "r²SCAN+rVV10", "before_relaxation": {"source": "a calculated one from the Alexandria database", "space_group": "I-42m", "cell": {"a": 8.173, "c": 7.418}, "sites": [["K", "4c", 0, 0.5, 0], ["Na", "2a", 0, 0, 0], ["Nb", "2b", 0, 0, 0.5], ["Se", "8i", 0.17, 0.17, 0.3059]]}}, "values": {"formation_energy_eV_per_atom": -1.245, "energy_above_hull_meV_per_atom": 17, "cohesive_energy_eV_per_atom": 3.81, "band_gap_eV": 1.78, "gap_is_direct": true, "least_direct_gap_eV": 1.78, "density_g_per_cm3": 3.65, "volume_Å3_per_atom": 29.02, "magnetic_order": "none", "dimensions_of_bonding": 3, "is_polar": false, "nearest_neighbours_Å": {"Nb–Se": 2.42, "Na–Se": 2.94, "K–Se": 3.29}, "neighbours": {"K": "8 Se (4 at 3.29 and 4 at 3.69 Å) and 2 K at 3.63 Å", "Na": "4 Se at 2.94 Å [NaSe₄, with angles of 83 and 124°]", "Nb": "4 Se at 2.42 Å [NbSe₄ tetrahedron]", "Se": "1 Nb at 2.42 Å, 1 Na at 2.94 Å and 4 K (2 at 3.29 and 2 at 3.69 Å)"}, "shortest_distances_of_other_pairs_Å": {"Na–Nb": 3.63, "K–Na": 4.0, "K–Nb": 4.0}, "lowest_mixture_of_other_formulas": [{"formula": "K3NbSe4", "space_group": "Pnma", "share_of_atoms": 0.667, "formation_energy_eV_per_atom": -1.315, "structure_is_from": "the Materials Project"}, {"formula": "Na3NbSe4", "space_group": "C2/m", "share_of_atoms": 0.333, "formation_energy_eV_per_atom": -1.157, "structure_is_by_analogy": true}], "energy_above_that_mixture_meV_per_atom": 17}, "notes_on_the_results": {"notes": ["Through its 4 Se, Na shares edges with 2 Nb. Through its 4 Se, Nb shares edges with 2 Na. That count leaves out K.", "No moments survive from a start with parallel spins.", "The band gap is direct, at the zone-boundary point k = (1, 0, 0). Here k is in the reciprocal axes of the conventional cell."], "on_the_method": {"known_error": "On compounds with a large volume per atom in our tests, it missed measured formation enthalpies by 0.06 eV per atom and volumes by 1.7% on average. Its competing phases and elements may have used any of our builds. Put on one zero, their energies agreed within 0.13 meV per atom in nine of ten, but about one magnetic run in fifty ended in another state."}}, "run_times": {"relaxation_and_ground_state": ["The learned potential PET-MAD, first guess at the structure, which DFT may not use (8 atoms): 16 s on 4 vCPUs (Intel Xeon).", "r²SCAN+rVV10 single point, 2 runs (8 atoms): 10 s (45 k-points, spin-polarised) and 15 s (192 k-points) on 4 vCPUs.", "r²SCAN+rVV10 relaxation (8 atoms, 45 k-points, 5 steps): 17 s on 4 vCPUs (Intel Xeon).", "r²SCAN+rVV10 single point with band energies, 2 runs (8 atoms, 45 k-points): 5 s (bands at 3 k-points) and 9 s (bands at 34 k-points) on 4 vCPUs (AMD EPYC).", "Together these used 4.8 vCPU-minutes."]}}